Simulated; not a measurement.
{"formula": "TaMoN", "space_group": "P4/nmm", "property": "vacancy", "of": {"defect": "Mo vacancy", "ends_as": "Ta on Mo's site beside a vacancy of Ta", "charge": 0}, "method": {"name": "r²SCAN supercell, relaxed in a fixed cell", "program": "dft", "known_error": "In 25 pure metals the vacancy's energy was 0.3 eV from the measured one on average and up to 1.1 eV off; no alloy or metallic compound was checked, and of magnetic compounds only two oxides, whose O vacancies were 0.3 and 0.9 eV too high."}, "notes": ["It is in a supercell of 60 atoms that repeats every 9.7 Å.", "The values leave out spin–orbit coupling."], "caution": "Some of these results are doubtful; see the notes after them.", "structure": {"origin_choice": 2, "cell": {"a": 3.077, "c": 7.813}, "sites": [["Ta", "2c", 0.25, 0.25, 0.1663], ["Mo", "2c", 0.25, 0.25, 0.597], ["N", "2c", 0.25, 0.25, 0.8768]], "relaxed_in": "r²SCAN", "starting_structure": "a measured one from the Crystallography Open Database"}, "values": {"formation_energy_with_its_atom_put_in_its_element_eV": 2.11, "the_same_with_no_atom_moved_eV": 3.44, "element_as": "bcc Mo (space group Im-3m)", "change_of_net_moment_muB": 0.0}, "ground_state": {"method": "r²SCAN", "program": "dft", "energy_above_hull_meV_per_atom": 19, "magnetic_order": "none"}, "notes_on_the_results": {"notes": ["Relaxing moves the nearest atom, N, by 0.01 Å inwards. One Ta atom moves into the empty site and leaves its own, so the defect is an antisite beside a vacancy of Ta. The distances that shorten by 0.4 Å or more, to under 3.6 Å, are 1 Mo–Ta from 3.36 to 2.65 Å, 2 Mo–Ta from 4.56 to 2.67 Å, 1 Mo–Ta from 5.50 to 2.71 Å, 1 Ta–Ta from 4.35 to 2.93 Å, 2 Mo–Ta from 5.21 to 3.10 Å and 1 Ta–Ta from 5.65 to 3.36 Å.", "The final run's finer k-points raised the vacancy's energy by 0.09 eV, which is included. A learned potential (PET-OMat) gave DFT its first guess, and found no other low minimum by pushing the atoms around this vacancy. The potential also relaxed nearby atoms of other elements into the empty site. Only its lowest result was a further starting structure for DFT, with one Ta moved in from 2.9 Å away. That led to the lowest form. No run began with a new bond between the anions around the site that the Ta left, which might lower the form with the moved Ta. A form with the site still empty could persist behind a barrier, which wasn't calculated. Such a search can miss a still lower form. Also relaxed: the same site from its first guess, 1.04 eV higher (its largest move is Ta's 0.06 Å).", "The crystal lies above a mixture that has elemental Mo, so Mo's chemical potential in it may be above the element's, which would raise the energy by as much."]}, "run_times": {"this_property": ["The learned potential PET-OMat, relaxations of a supercell with a vacancy (59 atoms, 1 defect position): 27 s on 16 vCPUs (AMD EPYC).", "r²SCAN relaxation in a fixed cell, 3 runs (3×3×3 k-mesh): from 37 s (59 atoms, 6 steps) to 3.1 min (60 atoms, 5 steps) on 16 vCPUs, summing to 4.7 min.", "r²SCAN single point, 5 runs (59 atoms): from 22 s (3×3×3 k-mesh) to 4.0 min (200 k-points) on 16 vCPUs, summing to 7.5 min.", "r²SCAN single point, 4 runs: from 4 s (6 atoms, 270 k-points) to 13 min (59 atoms, 3×3×3 k-mesh, spin-polarised) on 4 vCPUs (Intel Xeon), summing to 25 min.", "Together these used 5.0 vCPU-hours.", "Its runs, timed or not, include those on the perfect crystal, but not any shared ones behind its element's energy.", "Besides those, the learned potential PET-OMat, relaxations with an atom of another element moved into the empty site: 6 min on 16 vCPUs (AMD EPYC), for 64 vacancies at once."]}}